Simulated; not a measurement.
{"formula": "GdRh2", "space_group": "Fd-3m", "property": "surface energy and work function", "of": {"face": "(1 1 1)", "termination": "half a plane of Rh, with Gd at 0.54 Å beneath it as cut"}, "method": {"name": "r²SCAN on a slab", "program": "dft", "known_error": "In our r²SCAN tests on four faces of Fe and Ni, work functions were 0.25 to 1.0 eV too low, and Fe's mean surface energy matched measurement; other magnets' are untested."}, "notes": ["The slab was started in the crystal's magnetic order, and no other was tried at the face.", "The surface stress is rough: in our test on one face of a metal, it went from 0.8 to 1.9 N/m with the mesh and the thickness.", "The moments are sizes, for each element's outermost atoms, however deep those lie. Each is within a sphere whose radius is about 0.4 of its atom's shortest bond, so a change in that bond at the face changes the value by that alone.", "The cut leaves half of one plane on each side, and a face that ends in a whole plane can have very different values.", "The cut breaks 36.7 Gd–Rh (3.12 Å), 12.2 Gd–Gd (3.26 Å) and 12.2 Rh–Rh (2.66 Å) bonds per nm², for the two new faces together.", "The slab is bare and stoichiometric. A learned potential (PET-OMat, with Tb for Gd) chose its cut and starting positions, from which r²SCAN relaxed it. A reconstruction may have been missed, and no other thickness was tried.", "The remaining notes are on the crystal's structure and ground state.", "r²SCAN can choose the wrong magnetic order in a metal."], "values": {"surface_energy_J_per_m2": 1.87, "work_function_eV": 2.95, "tensile_surface_stress_averaged_over_directions_N_per_m": 2.7, "outer_atoms_move_out_from_slab_middle_A": {"Rh": -0.08}, "moment_within_spheres_of_topmost_atoms_μB": {"Gd": 7.1}, "their_moment_within_spheres_in_the_crystal_μB": {"Gd": 7.13}}, "structure": {"origin_choice": 2, "cell": {"a": 7.523}, "sites": [["Gd", "8a", 0.125, 0.125, 0.125], ["Rh", "16d", 0.5, 0.5, 0.5]], "relaxed_in": "r²SCAN", "starting_structure": "a calculated one from the Materials Project", "slab": {"atoms": 36, "thickness_A": 13.0, "surface_cell": {"a": 5.32, "b": 9.21, "gamma": 90.0}}}, "ground_state": {"method": "r²SCAN", "program": "dft", "energy_above_hull_meV_per_atom": 0, "magnetic_order": "ferromagnetic"}, "notes_on_the_results": {"notes": ["Another cut of this face gives 1.9 J/m², as the mean of its two sides.", "Another cut of this face gives 1.87 J/m², as the mean of its two sides."]}, "run_times": {"this_property": ["The learned potential PET-OMat, first guess at the structure, which DFT may not use (6 atoms): 8 s on 4 vCPUs (AMD EPYC).", "The learned potential PET-OMat, screening and relaxations of candidate slabs, 3 runs (at most 96 atoms): from 52 s (1 face) to 91 s (7 faces) on 16 vCPUs (AMD EPYC), summing to 3.4 min.", "r²SCAN relaxation in a fixed cell, 8 runs (spin-polarised, cell with vacuum): from 33 s (18 atoms, 49 k-points, 4 steps) to 4.1 min (60 atoms, 21 k-points, 5 steps) on 16 vCPUs (AMD EPYC), summing to 18 min.", "r²SCAN single point, 12 runs (spin-polarised): from 39 s (18 atoms, 121 k-points, cell with vacuum) to 5.7 min (60 atoms, 44 k-points, cell with vacuum) on 16 vCPUs (AMD EPYC), summing to 34 min.", "r²SCAN single point, 3 runs (6 atoms, spin-polarised): from 1.7 min (1,815 k-points) to 3.0 min (1,914 k-points) on 4 vCPUs (AMD EPYC), summing to 6.8 min.", "Together these used 15 vCPU-hours.", "These runs were for 8 cuts of its faces together."]}}